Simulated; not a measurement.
{"formula": "RbK2NpCl6", "space_group": "P2_1/c", "property": "Bader charges", "method": {"name": "r²SCAN+U (U = 1 eV on Np), with Bader's analysis of the density", "program": "our DFT code", "known_error": "In our tests on over 100 crystals, our DFT code's and VASP's mean charges of an element differed by 0.01 e in the median, and by about 0.3 e at most, in perchlorates, where our DFT code's match a calculation with all the electrons."}, "notes": ["A Bader charge is not an oxidation state: in a salt it's usually smaller, and in an alloy it also counts how the atoms share the space.", "Our own script averages the atoms' charges, and gives any maximum of the density on a bond between two like atoms of a non-metal or metalloid to those atoms.", "The values leave out spin–orbit coupling.", "The remaining notes are on the crystal's structure and ground state.", "The ground state's moments on neptunium are the spins alone, without the orbital moments that spin–orbit coupling brings. The real moments on neptunium, and their order, may be quite different, or they may vanish.", "r²SCAN+U can choose the wrong magnetic order, or give one to a crystal that really has none."], "caution": "The crystal's structure or ground state is in some doubt; see the notes after the results.", "structure": {"cell": {"a": 7.539, "b": 8.208, "c": 13.496, "beta": 126.42}, "sites": [["Rb", "2a", 0, 0, 0], ["K", "4e", 0.271, 0.0773, 0.7396], ["Np", "2d", 0.5, 0, 0.5], ["Cl", "4e", 0.1225, 0.0802, 0.2714], ["Cl", "4e", 0.2685, 0.6735, 0.0621], ["Cl", "4e", 0.4305, 0.222, 0.0893]], "relaxed_in": "r²SCAN+U (U = 1 eV on Np)", "starting_structure": "a calculated one from the Alexandria database"}, "values": {"mean_charges_e": {"Rb": 0.87, "K": 0.88, "Np": 2.11, "Cl": -0.79}, "mean_basin_volumes_Å3": {"Rb": 28.3, "K": 22.9, "Np": 21.1, "Cl": 38.2}}, "ground_state": {"method": "r²SCAN+U", "program": "our DFT code", "energy_above_hull_meV_per_atom": 38, "magnetic_order": "ferromagnetic", "kind_of_order_is_decided_in_this_method": false}, "notes_on_the_results": {"notes": ["The basins leave out 3% of the cell, where the density is under 0.001 electrons per bohr³.", "The remaining notes are on the crystal's structure and ground state.", "The magnetic order is undecided, since the lowest states are too close to rank with confidence. The spins lie 7.5 Å or more apart and hardly couple, so they would be paramagnetic at all but the lowest temperatures."]}, "run_times": {"this_property": ["Our DFT code, r²SCAN+U single point with Bader charges (20 atoms, 60 k-points, spin-polarised): 91 s on 16 vCPUs (Intel Xeon)."]}}